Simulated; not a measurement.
{"formula": "YPSe3S", "space_group": "P-1", "property": "point defect", "of": {"defect": "Zr on Y's site"}, "method": {"name": "HSE06 supercell at one k-point, with the atoms held where r²SCAN+rVV10 left them after a search in PBEsol, and corrected for its size", "program": "VASP 6.6.1, with our DFT code for the band gap and the permittivities, and pydefect 0.10.1 for the correction"}, "notes": ["Charges from +1 to −1 were calculated, in a supercell of 48 atoms whose images lie 11.0 Å apart. There, at one mean-value k-point, away from Γ, VASP relaxed ten defect structures with PBEsol, and then, with r²SCAN+rVV10, the best at each charge that the defect held. A relaxation stops, often at its first step in the second functional, once it is predicted to gain under 4 meV more in the first or 8 meV in the second, and that gain is counted. One that runs out of steps may have up to 50 meV left. The size correction (after Kumagai and Oba) uses a static permittivity of 5.5 to 10.8 by axis.", "VASP then ran HSE06 on four of the defect's structures and on the perfect cell, with the atoms held. Those are the states that were stable in r²SCAN or might become so, with any other spin that lay lowest in PBEsol but that neither of the two could hold, and the hybrid hasn't tested any other charge. The valence-band top is the perfect cell's highest level, moved by r²SCAN's step from its k-point to the true top, and the gap of 2.1 eV is HSE06's by our DFT code.", "Where Zr has a partly filled d or f shell, its levels are less sure, since its structures and spins come from semilocal functionals, and a hybrid too can misplace such a shell.", "Only the nearest neighbours are listed, so longer bonds may be left out.", "The remaining notes are on the crystal's structure and ground state.", "The gap in r²SCAN+rVV10 is typically 20 to 30% too narrow, by our tests."], "caution": "Some of these results are doubtful; see the notes after them.", "values": {"host_band_gap_eV": 2.15, "stable_charges": [1, 0], "transition_levels": [{"charges": "+1/0", "above_valence_band_eV": 1.48, "below_conduction_band_eV": 0.66}]}, "structure": {"cell": {"a": 6.664, "b": 6.819, "c": 7.162, "alpha": 84.92, "beta": 88.39, "gamma": 80.21}, "sites": [["Y", "2i", 0.2122, 0.1963, 0.0662], ["P", "2i", 0.3076, 0.7704, 0.7986], ["Se", "2i", 0.0753, 0.0421, 0.7341], ["Se", "2i", 0.1225, 0.533, 0.7679], ["Se", "2i", 0.4276, 0.2614, 0.3846], ["S", "2i", 0.3949, 0.7772, 0.0727]], "relaxed_in": "r²SCAN+rVV10", "starting_structure": "a calculated one from the Open Quantum Materials Database"}, "ground_state": {"method": "r²SCAN+rVV10", "program": "our DFT code", "energy_above_hull_meV_per_atom": 15, "magnetic_order": "none"}, "notes_on_the_results": {"notes": ["As the Fermi level rises through the gap, the defect's charge goes from +1 to 0. (+1/0) lies 1.48 eV above the valence-band top and 0.66 eV below the conduction-band bottom. No negative state was found to be stable in the gap (though the crossing (0/−1) lies only 0.08 eV inside the conduction band).", "Counting from the valence-band top, the study from r²SCAN+rVV10's energies, in the same gap, has (+1/0) at 1.35 eV; (0/−1) unsettled at 2.02 eV. That study's energy at a charge of 0 isn't plain r²SCAN's, whose self-interaction tends to spread a carrier. The trapped electron's energy is taken from its orbital, as calculated in the same structure without that carrier. Not all of that study's levels are settled.", "At a charge of +1, it has 5 Se at 2.68 to 2.82 Å, 2 S at 2.70 to 2.78 Å and 1 P at 3.38 Å, where Y had 2 S at 2.80 to 2.91 Å, 5 Se at 2.83 to 2.99 Å and 1 P at 3.42 Å. At a charge of 0, with one unpaired electron and 63% of the atoms' spin on one Zr, it has 2 S at 2.69 to 2.77 Å, 5 Se at 2.71 to 2.84 Å and 1 P at 3.38 Å, where Y had 2 S at 2.80 to 2.91 Å, 5 Se at 2.83 to 2.99 Å and 1 P at 3.42 Å.", "With self-interaction taken out, the study in r²SCAN traps an electron 0.80 eV from the conduction-band bottom, at a charge of 0. Methods can differ by half an eV or more on such a carrier, even on one structure.", "The remaining notes are on the crystal's structure and ground state.", "Another structure of this formula, one from OQMD in space group P-1 too but with its atoms arranged differently, lies 13 meV per atom below the crystal."], "on_the_method": {"known_error": "Twenty donors' levels were 0.13 eV from measured ones on average, but the eight deeper than 0.1 eV were 0.3 off and the worst 1.2."}}, "run_times": {"this_property": ["Our DFT code, r²SCAN single point (12 atoms, 36 k-points): 11 s on 4 vCPUs (AMD EPYC).", "Our DFT code, r²SCAN single point (12 atoms, 140 k-points): 12 s on 16 vCPUs (AMD EPYC).", "Our DFT code, r²SCAN single point with band energies, 2 runs (12 atoms, 36 k-points): 9 s (bands at 66 k-points) and 17 s (bands at 126 k-points) on 16 vCPUs (AMD EPYC).", "Our DFT code, r²SCAN single point with band energies, 3 runs (12 atoms): from 16 s (60 k-points, bands at 4 k-points) to 18 s (36 k-points, bands at 15 k-points) on 4 vCPUs (AMD EPYC), summing to 51 s.", "Our DFT code, HSE06 single point with band energies (12 atoms, 36 k-points, bands at 5 k-points): 3.5 min on 16 vCPUs (AMD EPYC).", "Our DFT code, r²SCAN DFPT Γ-point phonons, permittivity and Born charges with their ground state (12 atoms, 48 k-points, further k-points of its own for the field's response): 71 s on 16 vCPUs (Intel Xeon).", "pydefect, finite-size charge corrections, 20 runs: 2 to 5 s each on 4 vCPUs (AMD EPYC), summing to 61 s.", "Its runs, timed or not, include those on the perfect crystal, and the semilocal search for the defect's structures."]}}